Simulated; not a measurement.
{"formula": "ZrFe4Si2", "space_group": "Pnnm", "property": "surface energy and work function", "of": {"face": "(0 1 0)", "termination": "half a plane of Zr, with Fe at 0.91 Å beneath it as cut"}, "method": {"name": "r²SCAN on a slab", "program": "dft", "known_error": "In our r²SCAN tests on four faces of Fe and Ni, work functions were 0.25 to 1.0 eV too low, and Fe's mean surface energy matched measurement; other magnets' are untested."}, "notes": ["The slab was started in the crystal's magnetic order, and no other was tried at the face.", "The surface stress is rough: in our test on one face of a metal, it went from 0.8 to 1.9 N/m with the mesh and the thickness.", "The moments are sizes, for each element's outermost atoms, however deep those lie. Each is within a sphere whose radius is about 0.4 of its atom's shortest bond, so a change in that bond at the face changes the value by that alone.", "The cut leaves half of one plane on each side, and a face that ends in a whole plane can have very different values.", "The cut breaks 23.6 Fe–Fe (2.40 to 2.87 Å), 23.6 Zr–Fe (2.94 to 3.28 Å), 11.8 Zr–Si (2.84 to 2.88 Å) and 7.9 Fe–Si (2.40 Å) bonds per nm², for the two new faces together.", "The slab is bare and stoichiometric. A learned potential (PET-OMat) chose its cut and starting positions, from which r²SCAN relaxed it. A reconstruction may have been missed, and no other thickness was tried.", "The remaining notes are on the crystal's structure and ground state.", "r²SCAN puts the magnetic metals Cr, Fe and Co too low in energy beside many of their compounds, so one that has been made can seem unstable, most of all where that element is among its competing phases.", "r²SCAN can give a metal moments that are too large, or that the real one lacks, and can choose the wrong order."], "values": {"surface_energy_J_per_m2": 2.31, "work_function_eV": 3.82, "tensile_surface_stress_averaged_over_directions_N_per_m": 0.9, "outer_atoms_move_out_from_slab_middle_A": {"Zr": -0.32}, "moment_within_spheres_of_topmost_atoms_μB": {"Fe": 2.76}, "their_moment_within_spheres_in_the_crystal_μB": {"Fe": 2.58}}, "structure": {"cell": {"a": 6.433, "b": 7.384, "c": 3.958}, "sites": [["Zr", "2a", 0, 0, 0], ["Fe", "4g", 0.1445, 0.3772, 0], ["Fe", "4g", 0.431, 0.1512, 0], ["Si", "4g", 0.2564, 0.6875, 0]], "relaxed_in": "r²SCAN", "starting_structure": "a calculated one from the Materials Project", "slab": {"atoms": 56, "thickness_A": 14.8, "surface_cell": {"a": 3.96, "b": 12.87, "gamma": 90.0}}}, "ground_state": {"method": "r²SCAN", "program": "dft", "energy_above_hull_meV_per_atom": 19, "magnetic_order": "ferromagnetic"}, "notes_on_the_results": {"notes": ["Another cut of this face gives 2.33 J/m², as the mean of its two sides.", "The remaining notes are on the crystal's structure and ground state.", "The crystal's relaxation began in space group P4_2/mnm with 14 atoms in the primitive cell, and didn't keep that symmetry."]}, "run_times": {"this_property": ["The learned potential PET-OMat, first guess at the structure, which DFT may not use (14 atoms): 8 s on 4 vCPUs (Intel Xeon).", "The learned potential PET-OMat, screening and relaxations of candidate slabs, 3 runs (at most 96 atoms): from 55 s (1 face) to 3.1 min (14 faces) on 16 vCPUs (AMD EPYC), summing to 5.0 min.", "r²SCAN relaxation in a fixed cell, 2 runs (spin-polarised, cell with vacuum): 3.3 min (56 atoms, 30 k-points, 6 steps) and 6.1 min (42 atoms, 40 k-points, 11 steps) on 16 vCPUs.", "r²SCAN single point, 4 runs (spin-polarised): from 69 s (14 atoms, 1,176 k-points) to 4.4 min (42 atoms, 84 k-points, cell with vacuum) on 16 vCPUs (Intel Xeon), summing to 11 min.", "r²SCAN relaxation in a fixed cell, 3 runs (spin-polarised, cell with vacuum, 6 steps): from 2.3 min (28 atoms, 60 k-points) to 7.2 min (56 atoms, 30 k-points) on 16 vCPUs (Intel Xeon), summing to 13 min.", "r²SCAN single point, 6 runs (spin-polarised): from 52 s (14 atoms, 1,134 k-points) to 5.0 min (56 atoms, 56 k-points, cell with vacuum) on 16 vCPUs (Intel Xeon), summing to 18 min.", "Together these used 15 vCPU-hours.", "These runs were for 5 cuts of its faces together."]}}